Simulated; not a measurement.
{"formula": "K3Fe2(PO4)3", "space_group": "C2/c", "property": "Bader charges", "method": {"name": "r²SCAN+U (U = 2.5 eV on Fe), with Bader's analysis of the density", "program": "our DFT code", "known_error": "In our tests on over 100 crystals, our DFT code's and VASP's mean charges of an element differed by 0.01 e in the median, and by about 0.3 e at most, in perchlorates, where our DFT code's match a calculation with all the electrons."}, "notes": ["Sites are numbered by element in the order of the structure's list, and are given only where an element's atoms differ by 0.05 e or more.", "A Bader charge is not an oxidation state: in a salt it's usually smaller, and in an alloy it also counts how the atoms share the space.", "Our own script averages the atoms' charges, and gives any maximum of the density on a bond between two like atoms of a non-metal or metalloid to those atoms.", "The remaining notes are on the crystal's structure and ground state.", "In our tests on oxides, the gap in r²SCAN with a U missed measured ones by 0.5 eV on average, and was about as often too wide as too narrow.", "r²SCAN+U can choose the wrong magnetic order, or give one to a crystal that really has none."], "structure": {"cell": {"a": 16.321, "b": 9.472, "c": 16.752, "beta": 118.59}, "sites": [["K", "4c", 0.25, 0.25, 0], ["K", "4e", 0, 0.2268, 0.25], ["K", "8f", 0.078, 0.1083, 0.6807], ["K", "8f", 0.2065, 0.3644, 0.5822], ["Fe", "8f", 0.0317, 0.2567, 0.0333], ["Fe", "8f", 0.1792, 0.4868, 0.8247], ["P", "8f", 0.0143, 0.4746, 0.8776], ["P", "8f", 0.1259, 0.0251, 0.4812], ["P", "8f", 0.194, 0.2732, 0.1898], ["O", "8f", 0.023, 0.3605, 0.5832], ["O", "8f", 0.0426, 0.3873, 0.4322], ["O", "8f", 0.0638, 0.4848, 0.2167], ["O", "8f", 0.0744, 0.1285, 0.5132], ["O", "8f", 0.0964, 0.1274, 0.9877], ["O", "8f", 0.1009, 0.4137, 0.8759], ["O", "8f", 0.1113, 0.1751, 0.1703], ["O", "8f", 0.1098, 0.054, 0.3859], ["O", "8f", 0.1583, 0.3681, 0.105], ["O", "8f", 0.2198, 0.3122, 0.7994], ["O", "8f", 0.2305, 0.3555, 0.28], ["O", "8f", 0.2322, 0.0406, 0.5501]], "relaxed_in": "r²SCAN+U (U = 2.5 eV on Fe)", "starting_structure": "a calculated one from the Materials Project"}, "values": {"mean_charges_e": {"K": 0.89, "Fe": 2.0, "P": 3.87, "O": -1.52}, "charges_of_unlike_sites_e": {"O1": -1.51, "O2": -1.52, "O3": -1.51, "O4": -1.52, "O5": -1.53, "O6": -1.5, "O7": -1.54, "O8": -1.58, "O9": -1.53, "O10": -1.5, "O11": -1.53, "O12": -1.52}, "mean_basin_volumes_Å3": {"K": 20.2, "Fe": 8.3, "P": 2.8, "O": 16.2}}, "ground_state": {"method": "r²SCAN+U", "program": "our DFT code", "energy_above_hull_meV_per_atom": 0, "magnetic_order": "antiferromagnetic"}, "run_times": {"this_property": ["Our DFT code, r²SCAN+U single point with Bader charges (80 atoms, 48 k-points, spin-polarised): 7.5 min on 16 vCPUs (AMD EPYC)."]}}